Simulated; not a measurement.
{"material": "amorphous Zn₀.₉Hf₀.₁O₀.₆₇N₀.₂₉ on GaN", "family": "amorphous insulators on GaN and silicon carbide", "design": {"channel": "GaN", "host": "Zn", "guest": "Hf", "share": 0.1, "nitrogen": 0.3}, "what": "one cell of amorphous Zn₀.₉Hf₀.₁O₀.₆₇N₀.₂₉", "formula": "Hf7Zn63N20O47", "method": "Quenched from the melt with the learned potential PET-MAD, which also gave the vibrations, and relaxed with its cell in r²SCAN (our DFT code). The gap with vibrations is from one snapshot, so its difference from the gap at rest is noisy. A gap is at Γ. It passes over one filled level for every 20 anions, and up to as many empty ones that are spread over fewer than ten atoms. The optical permittivity is from r²SCAN in VASP.", "check_against_measurements": {"summary": "Barriers for holes were compared with 18 photoemission values from three groups, mostly of simple oxides on GaN. A change of insulator within one group's values was 0.63 eV off, against 1.03 eV for predicting no change, but among the metal oxides alone it was hardly better than predicting no change. Barriers for electrons failed the same check (1.6 eV off, no better than no change), and oxynitrides, the interface's own dipole and the other properties are unchecked.", "properties": {"barrier for holes": {"bar": "missed, with an error in a change of 0.63 eV, where 0.5 was allowed and predicting no change gives 1.03", "least_change_taken_as_resolved": "0.65 eV"}}, "failed": {"barrier for electrons": "an error in a change of 1.63 eV, against a bar of 0.50 and 1.60 for predicting no change"}}, "known_limit": "Against 12 measured cases on GaN and SiC, ten of this method's conduction edges were within about 0.8 eV, as often high as low. MgO's was about 3 eV too low, and that of an oxide of Al and Ti 1.5 eV too high. So a change in the barrier for electrons between insulators was no better than predicting none.", "caveats": ["By our own rule, a cell is partly crystallised if its cations' strongest Bragg peak is over half a perfect crystal's. Glassy ones have 0.15 to 0.4 of it, and some lie between.", "The hybrid's gaps of these glasses can miss those of real films by about 2 eV either way. Silica's is 9.9 eV against a measured 8.9 (Afanas'ev and Stesmans, 2000), and MgO's barriers on GaN are 2.3 eV for holes and 0.1 for electrons, against a measured 1.2 and 2.8 (Supardan and colleagues, 2019)."], "quench_ps": 15.3, "partly_crystallised": false, "density_g_cm3": 5.614, "optical_permittivity_zz": 4.766, "gap_ev": {"r2scan": 1.201, "hse06": 2.159, "dielectric_dependent_pbe0": 2.55, "dielectric_dependent_pbe0_with_vibrations": 2.357}, "cations": {"Hf": {"anions_around": 5.286, "median_bond_angstrom": 2.092}, "Zn": {"anions_around": 3.508, "median_bond_angstrom": 1.971}}, "largest_force_left_ev_angstrom": 0.056, "structure_from_learned_potential": {"lattice_angstrom": [[12.392, 0.0, 0.0], [0.0, 12.392, 0.0], [0.0, 0.0, 12.392]], "sites_fractional": [["Hf", 0.9304, 0.3649, 0.0159], ["Zn", 0.6744, 0.4488, 0.9575], ["N", 0.0569, 0.4564, 0.7422], ["Zn", 0.2842, 0.1894, 0.1036], ["N", 0.4063, 0.3941, 0.4091], ["O", 0.5232, 0.2002, 0.5516], ["O", 0.0789, 0.8861, 0.7513], ["O", 0.1777, 0.2572, 0.4875], ["Zn", 0.8521, 0.1567, 0.6583], ["Zn", 0.0277, 0.7985, 0.4841], ["O", 0.4373, 0.8403, 0.2368], ["O", 0.0395, 0.4787, 0.0007], ["Zn", 0.0052, 0.4737, 0.6067], ["N", 0.7174, 0.6676, 0.6362], ["Zn", 0.229, 0.93, 0.5048], ["O", 0.5339, 0.1778, 0.0604], ["N", 0.4839, 0.806, 0.7155], ["Hf", 0.2476, 0.6915, 0.9788], ["Zn", 0.8571, 0.4141, 0.3893], ["O", 0.9971, 0.8829, 0.2362], ["N", 0.252, 0.5437, 0.0507], ["O", 0.0546, 0.6223, 0.2556], ["Zn", 0.1234, 0.1868, 0.9361], ["Hf", 0.4221, 0.562, 0.3901], ["Zn", 0.9191, 0.8781, 0.1002], ["Zn", 0.3315, 0.7151, 0.2143], ["Zn", 0.5516, 0.7943, 0.1457], ["Zn", 0.1598, 0.7446, 0.7111], ["N", 0.7984, 0.4597, 0.0516], ["Zn", 0.4143, 0.8384, 0.3943], ["Zn", 0.4185, 0.471, 0.8702], ["O", 0.1543, 0.4061, 0.2587], ["Zn", 0.5168, 0.2558, 0.197], ["O", 0.9691, 0.9631, 0.4859], ["Zn", 0.6581, 0.9266, 0.9421], ["O", 0.9366, 0.2933, 0.1583], ["Zn", 0.6886, 0.158, 0.0198], ["Zn", 0.4479, 0.4298, 0.589], ["O", 0.7448, 0.4694, 0.8133], ["Hf", 0.8933, 0.1361, 0.2005], ["Zn", 0.7879, 0.2976, 0.8183], ["O", 0.7488, 0.0494, 0.9309], ["Zn", 0.2352, 0.6655, 0.5133], ["Zn", 0.0374, 0.312, 0.4724], ["Zn", 0.0175, 0.7966, 0.8702], ["Zn", 0.0997, 0.7683, 0.2136], ["Zn", 0.517, 0.2908, 0.4242], ["N", 0.1759, 0.1953, 0.7779], ["O", 0.5854, 0.5809, 0.3858], ["N", 0.159, 0.7908, 0.5541], ["Zn", 0.3262, 0.967, 0.2495], ["Zn", 0.6147, 0.4778, 0.7372], ["Zn", 0.3008, 0.3667, 0.295], ["N", 0.7292, 0.3256, 0.4013], ["O", 0.6797, 0.2905, 0.935], ["O", 0.511, 0.5759, 0.8018], ["N", 0.9851, 0.4576, 0.4596], ["Zn", 0.5733, 0.2226, 0.6984], ["O", 0.2682, 0.6292, 0.6778], ["N", 0.3282, 0.0439, 0.1182], ["Zn", 0.2675, 0.3782, 0.4994], ["Zn", 0.7376, 0.3554, 0.1493], ["Zn", 0.9081, 0.6449, 0.3225], ["O", 0.2532, 0.9026, 0.9032], ["Zn", 0.1033, 0.5136, 0.3698], ["O", 0.9186, 0.0448, 0.0789], ["N", 0.2204, 0.781, 0.1182], ["Zn", 0.809, 0.7449, 0.9482], ["Zn", 0.3103, 0.2787, 0.7688], ["Zn", 0.4176, 0.6652, 0.6898], ["Zn", 0.1491, 0.1848, 0.6203], ["Zn", 0.1942, 0.4058, 0.9855], ["O", 0.2122, 0.932, 0.3431], ["Zn", 0.4774, 0.0854, 0.4628], ["Zn", 0.712, 0.3125, 0.5528], ["N", 0.7948, 0.0389, 0.3102], ["O", 0.9001, 0.6634, 0.8486], ["O", 0.4544, 0.5916, 0.5537], ["Hf", 0.1843, 0.0092, 0.7827], ["O", 0.9094, 0.0404, 0.7397], ["O", 0.6675, 0.7786, 0.8817], ["N", 0.0331, 0.1445, 0.2956], ["O", 0.3711, 0.3129, 0.167], ["O", 0.6119, 0.9344, 0.1075], ["N", 0.1608, 0.2691, 0.0569], ["N", 0.3978, 0.9591, 0.4818], ["O", 0.8384, 0.7395, 0.1023], ["Zn", 0.8051, 0.7203, 0.5305], ["N", 0.7288, 0.2401, 0.6849], ["Zn", 0.4741, 0.0323, 0.0637], ["Zn", 0.871, 0.9109, 0.3656], ["Zn", 0.8109, 0.5926, 0.1276], ["Zn", 0.5535, 0.5344, 0.1434], ["O", 0.7394, 0.2012, 0.1687], ["O", 0.811, 0.5319, 0.2824], ["Zn", 0.2468, 0.926, 0.057], ["O", 0.5979, 0.3998, 0.2067], ["O", 0.3991, 0.7359, 0.9323], ["O", 0.4683, 0.2835, 0.7964], ["O", 0.975, 0.1988, 0.5677], ["Hf", 0.9119, 0.05, 0.9017], ["Zn", 0.0924, 0.0021, 0.2853], ["O", 0.5957, 0.6656, 0.0794], ["Zn", 0.52, 0.2774, 0.941], ["O", 0.3156, 0.3867, 0.6469], ["N", 0.9281, 0.2503, 0.8909], ["O", 0.5087, 0.4448, 0.9979], ["O", 0.341, 0.7063, 0.3818], ["Zn", 0.0947, 0.2669, 0.2047], ["O", 0.6025, 0.4325, 0.5928], ["N", 0.131, 0.6911, 0.8641], ["O", 0.5456, 0.1652, 0.3282], ["Hf", 0.4073, 0.8821, 0.8456], ["Zn", 0.63, 0.7623, 0.7244], ["Zn", 0.7062, 0.1785, 0.3404], ["O", 0.5084, 0.9718, 0.9222], ["Zn", 0.9967, 0.1085, 0.4429], ["O", 0.0782, 0.0424, 0.9113], ["O", 0.3421, 0.9866, 0.737], ["Zn", 0.3687, 0.4587, 0.1047], ["O", 0.1573, 0.0283, 0.6141], ["Zn", 0.6165, 0.5912, 0.5405], ["Zn", 0.1276, 0.5282, 0.1468], ["Zn", 0.4311, 0.9099, 0.6185], ["Zn", 0.6649, 0.4597, 0.3384], ["Zn", 0.2143, 0.4902, 0.7246], ["Zn", 0.0326, 0.5664, 0.8587], ["O", 0.2793, 0.4173, 0.8555], ["Zn", 0.8019, 0.6029, 0.7529], ["Zn", 0.0043, 0.9668, 0.6372], ["O", 0.414, 0.5706, 0.2215], ["N", 0.8912, 0.7623, 0.42], ["O", 0.2409, 0.5284, 0.4426], ["Zn", 0.5476, 0.6743, 0.9288], ["Zn", 0.6979, 0.987, 0.2115], ["O", 0.9094, 0.8828, 0.9382], ["Zn", 0.0425, 0.306, 0.7878]]}, "structure_after_r2scan": {"lattice_angstrom": [[12.558, -0.021, 0.143], [-0.021, 12.005, 0.094], [0.143, 0.094, 12.559]], "sites_fractional": [["Hf", 0.9175, 0.3679, 0.0031], ["Zn", 0.6713, 0.4541, 0.9565], ["N", 0.0592, 0.4487, 0.7241], ["Zn", 0.2921, 0.1919, 0.1015], ["N", 0.4131, 0.3924, 0.4125], ["O", 0.5255, 0.2039, 0.5544], ["O", 0.0795, 0.8823, 0.7523], ["O", 0.1788, 0.2524, 0.4829], ["Zn", 0.8487, 0.1533, 0.6719], ["Zn", 0.0254, 0.7889, 0.4867], ["O", 0.4357, 0.8423, 0.2372], ["O", 0.0338, 0.4657, 0.9688], ["Zn", 0.011, 0.4271, 0.5888], ["N", 0.7144, 0.6673, 0.6372], ["Zn", 0.2234, 0.9308, 0.507], ["O", 0.5393, 0.1751, 0.0686], ["N", 0.4855, 0.8125, 0.7159], ["Hf", 0.2448, 0.6971, 0.977], ["Zn", 0.8561, 0.3961, 0.3966], ["O", 0.9955, 0.898, 0.2419], ["N", 0.2477, 0.545, 0.0548], ["O", 0.0651, 0.6312, 0.2679], ["Zn", 0.1331, 0.1845, 0.9342], ["Hf", 0.4253, 0.5655, 0.3913], ["Zn", 0.9225, 0.8817, 0.106], ["Zn", 0.33, 0.7153, 0.2139], ["Zn", 0.5467, 0.7906, 0.1462], ["Zn", 0.1587, 0.7408, 0.7102], ["N", 0.7919, 0.4693, 0.049], ["Zn", 0.4137, 0.8451, 0.3916], ["Zn", 0.4223, 0.4617, 0.8621], ["O", 0.1609, 0.3994, 0.2672], ["Zn", 0.5167, 0.2529, 0.2026], ["O", 0.9633, 0.9681, 0.4898], ["Zn", 0.6565, 0.9257, 0.9424], ["O", 0.9438, 0.2967, 0.1438], ["Zn", 0.6928, 0.1588, 0.027], ["Zn", 0.4523, 0.4267, 0.5867], ["O", 0.7432, 0.4714, 0.8126], ["Hf", 0.8932, 0.1402, 0.2027], ["Zn", 0.7794, 0.2961, 0.8163], ["O", 0.7532, 0.047, 0.9397], ["Zn", 0.2403, 0.6656, 0.5156], ["Zn", 0.0685, 0.3018, 0.3912], ["Zn", 0.0219, 0.7934, 0.8753], ["Zn", 0.1107, 0.7914, 0.233], ["Zn", 0.5362, 0.2998, 0.4228], ["N", 0.1734, 0.1941, 0.7752], ["O", 0.5874, 0.5902, 0.3823], ["N", 0.1527, 0.7876, 0.5546], ["Zn", 0.3149, 0.9654, 0.2485], ["Zn", 0.623, 0.4847, 0.7284], ["Zn", 0.3101, 0.3673, 0.3007], ["N", 0.7215, 0.3196, 0.4043], ["O", 0.6769, 0.291, 0.937], ["O", 0.515, 0.5749, 0.7988], ["N", 0.9901, 0.4375, 0.4425], ["Zn", 0.5648, 0.2231, 0.7034], ["O", 0.2732, 0.6308, 0.6742], ["N", 0.3316, 0.0422, 0.1181], ["Zn", 0.2743, 0.369, 0.503], ["Zn", 0.7362, 0.3645, 0.1527], ["Zn", 0.9136, 0.6307, 0.329], ["O", 0.2525, 0.8976, 0.9033], ["Zn", 0.109, 0.5235, 0.3821], ["O", 0.924, 0.0528, 0.0806], ["N", 0.2186, 0.782, 0.121], ["Zn", 0.8122, 0.7496, 0.9485], ["Zn", 0.3073, 0.2769, 0.7713], ["Zn", 0.42, 0.6663, 0.6898], ["Zn", 0.1352, 0.1919, 0.6187], ["Zn", 0.1861, 0.4175, 0.9782], ["O", 0.1994, 0.9271, 0.3413], ["Zn", 0.4689, 0.0929, 0.4662], ["Zn", 0.7066, 0.3004, 0.5555], ["N", 0.7924, 0.0331, 0.307], ["O", 0.9022, 0.6668, 0.8446], ["O", 0.4571, 0.5963, 0.5516], ["Hf", 0.1831, 0.0094, 0.7789], ["O", 0.906, 0.0287, 0.7456], ["O", 0.6704, 0.7763, 0.8802], ["N", 0.0205, 0.1641, 0.311], ["O", 0.3745, 0.3118, 0.1719], ["O", 0.6126, 0.9322, 0.1075], ["N", 0.1742, 0.2699, 0.0478], ["N", 0.3856, 0.9631, 0.4828], ["O", 0.828, 0.7506, 0.1047], ["Zn", 0.806, 0.7184, 0.5328], ["N", 0.7194, 0.2317, 0.6898], ["Zn", 0.4776, 0.0261, 0.0699], ["Zn", 0.8748, 0.9088, 0.3672], ["Zn", 0.805, 0.5999, 0.1317], ["Zn", 0.5458, 0.5302, 0.1443], ["O", 0.7458, 0.2063, 0.1704], ["O", 0.8131, 0.525, 0.28], ["Zn", 0.2462, 0.9299, 0.0539], ["O", 0.598, 0.3998, 0.2132], ["O", 0.3985, 0.7333, 0.9301], ["O", 0.4633, 0.2828, 0.8066], ["O", 0.9708, 0.2127, 0.5889], ["Hf", 0.9138, 0.0532, 0.9034], ["Zn", 0.0853, 0.0196, 0.3072], ["O", 0.5904, 0.6632, 0.0758], ["Zn", 0.5205, 0.2726, 0.947], ["O", 0.3219, 0.3811, 0.6468], ["N", 0.9182, 0.2453, 0.8851], ["O", 0.5028, 0.4444, 0.9974], ["O", 0.3384, 0.7091, 0.383], ["Zn", 0.0961, 0.2786, 0.1805], ["O", 0.6048, 0.4331, 0.5901], ["N", 0.134, 0.6843, 0.8633], ["O", 0.5448, 0.1623, 0.3328], ["Hf", 0.4077, 0.8859, 0.846], ["Zn", 0.6294, 0.766, 0.7258], ["Zn", 0.7034, 0.1682, 0.3412], ["O", 0.5083, 0.9729, 0.9238], ["Zn", 0.9768, 0.1248, 0.4646], ["O", 0.0781, 0.0401, 0.9098], ["O", 0.3405, 0.9907, 0.7375], ["Zn", 0.3647, 0.455, 0.0968], ["O", 0.1529, 0.0296, 0.6149], ["Zn", 0.616, 0.5973, 0.5355], ["Zn", 0.1486, 0.5439, 0.1694], ["Zn", 0.427, 0.9139, 0.6173], ["Zn", 0.67, 0.4664, 0.338], ["Zn", 0.2142, 0.4865, 0.7175], ["Zn", 0.032, 0.5624, 0.8366], ["O", 0.2789, 0.4236, 0.8518], ["Zn", 0.8039, 0.61, 0.7526], ["Zn", 0.0034, 0.9614, 0.639], ["O", 0.4102, 0.5693, 0.2241], ["N", 0.8946, 0.7548, 0.4218], ["O", 0.2456, 0.5243, 0.4449], ["Zn", 0.5462, 0.6706, 0.9274], ["Zn", 0.6996, 0.9775, 0.2101], ["O", 0.9171, 0.8807, 0.9463], ["Zn", 0.038, 0.3001, 0.7874]]}, "run_times": ["r²SCAN and HSE06 on the channel's crystal in our DFT code (4 atoms): 11 s on 16 vCPUs (Intel Xeon).", "melt, quench and vibrations of the glass with PET-MAD, 6 runs (137 atoms): 4,224 to 4,928 s each on 4 vCPUs (AMD EPYC).", "r²SCAN relaxation of the glass in our DFT code, 6 runs (137 atoms): 368 to 1,154 s each on 16 vCPUs (AMD EPYC, Intel Xeon).", "levels of the glass in our DFT code, once with HSE06 and twice with dielectric-dependent PBE0, 6 runs (137 atoms): 830 to 1,463 s each on 16 vCPUs (AMD EPYC, Intel Xeon).", "melt and quench of the insulator on the channel with PET-MAD, 10 runs (325 atoms): 1,208 to 3,700 s each on 16 vCPUs (AMD EPYC).", "r²SCAN relaxation of the stack in our DFT code, 10 runs (415 atoms): 531 to 834 s each on 16 vCPUs (AMD EPYC)."]}